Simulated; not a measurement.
{"step": "the N vacancy + H₂ → 2 H on its cations, in a cell of charge +1", "site": "a vacancy of N", "place": "0.9 Å into the GaN from interface 2, the N face, (000-1), of GaN against Al₀.₂₅Ga₀.₇₅N", "stack": "Al₀.₂₅Ga₀.₇₅N on GaN(0001)", "series": ["the reactions of one N vacancy (at N3, a vacancy of N) in a stack of Al₀.₂₅Ga₀.₇₅N on GaN(0001), by the reagent"], "model": "The clean cell has 320 atoms and is 12.7 × 11.0 Å in the plane. It repeats 13 Å of GaN and 13 Å of Al₀.₂₅Ga₀.₇₅N, with no vacuum. The cell is a coherent (0001) superlattice of 13 Å of GaN and 13 Å of Al₀.₂₅Ga₀.₇₅N, with GaN's r²SCAN lattice constant in the plane (a = 3.184 Å). The Al₀.₂₅Ga₀.₇₅N is stretched by 0.7%. An alloy is ordered, so that each site's four neighbours have their sublattice's mean composition, and its band edges differ somewhat from a random one's. The stack has no carriers to screen its interfaces' polarisation charges, so each layer has a field, and there is no electron gas. It was built from the ideal lattices, and r²SCAN relaxed its atoms and its period.", "method": "Plane-wave PAW DFT in our DFT code, with waves that fade out about a cutoff of 510 eV and end at 561, the one k-point (¼, ¼, ¼) and 0.01 eV of Gaussian smearing. A model of springs sketched routes for this step, with its possible partners and the sides from which they meet. A learned potential followed those, and proposed 4 routes. The meta-GGA r²SCAN took a single point at each one's top, and relaxed the ends of each, with all atoms free in a fixed lattice. It ran a climbing-image nudged elastic band of five inner images on 3 of them, and the one with about the lowest top is given, with a preference for the named bonds and for low ends. The screened hybrid HSE06 then relaxed that route's ends and band again. The values in the double range-separated hybrid HISS are single points on HSE06's structures. A charge's periodic images are removed by this study's own solution of Komsa and Pasquarello's model for layered dielectrics. A band edge is the bulk's in the same functional, lined up by the potential in its layer. Every functional's start, top and end were solved with a search for lower electronic states. This is one step at one site of one model, and another mechanism can be lower. The energies have no vibrations, tunnelling or temperature.", "known_errors": "Against 10 measured activation energies of H₂'s reaction with dangling bonds and of the H's loss, with zero-point terms, HSE06 was 0.35 eV off on average (16% of their size). That missed our marks, but beat predicting no change between like cases. The others' mean misses were: HISS 0.36 eV (17%), r²SCAN 0.39 eV (18%). At the Si and Ge of a channel, its barriers counted from H₂ in the gas were on average 0.33 eV too low (21%), and its energies to free an H atom 0.48 eV too high (18%). Some of the measured barriers count from H₂ dissolved in the oxide, which could move that first error by 0.1 eV (6%) either way. Those are all in Si, SiGe, SiC or SiO₂, and no other material's, passivant's or step's energy was checked. In 162 cases drawn at random, a wider search from another seed found a top over 0.1 eV lower in r²SCAN for 11, by up to 1.05 eV (65% of its barrier). In 124 cases, VASP's r²SCAN barrier on the same structures differed by 0.01 eV on average (0.9%).", "notes": ["In HSE06 and r²SCAN the start's H₂ is stretched, so it is bound to the site and not free."], "conventions": "The reaction energy is the end's less the start's. Each is this route's own local minimum, with the reactants or the products side by side, and their lowest form can lie well under it. Atoms keep their numbers in the clean stack, but for added ones and the site's own H, which follow those, and z runs across the layers. Each near atom is given in one periodic image, so a bond may cross the cell's edge. An IAO charge is an atom's charge in our DFT code's intrinsic atomic orbitals. This thin cell's gap is wider than the bulk's, so it can hold a carrier on atoms that it would leave in a thick layer.", "bonds_in_HSE06": {"broken": ["H321–H322"], "formed": ["Ga23–H322", "Ga27–H322", "Ga31–H321"]}, "barrier_eV": {"HSE06": 0.19, "HISS": 0.2, "r²SCAN": 0.15}, "reverse_barrier_eV": {"HSE06": 1.84, "HISS": 2.08, "r²SCAN": 1.85}, "reaction_energy_eV": {"HSE06": -1.65, "HISS": -1.88, "r²SCAN": -1.7}, "agreement_of_the_functionals": {"spread_of_the_barrier": "0.05 eV, or 26% of HSE06's barrier", "all_give_the_reaction_energy_one_sign": true}, "paths": {"HSE06": {"distance_along_it_angstrom": [0.0, 0.44, 0.9, 1.52, 1.95, 2.51, 3.1], "uncorrected_energy_eV": [0.0, 0.05, 0.19, -0.64, -1.15, -1.52, -1.65], "lengths_angstrom": {"Ga23–H322": [2.79, 2.51, 2.19, 1.75, 1.63, 1.66, 1.71], "Ga27–H321": [2.56, 2.52, 2.46, 2.45, 2.39, 2.5, 2.77], "Ga27–H322": [2.18, 2.19, 2.1, 2.06, 2.02, 1.81, 1.7], "Ga31–H321": [2.55, 2.48, 2.41, 2.34, 2.12, 1.76, 1.69], "Al307–H321": [1.88, 1.78, 1.67, 1.62, 1.66, 1.75, 1.75], "H321–H322": [0.78, 0.8, 0.98, 1.59, 1.79, 1.85, 1.86]}}, "r²SCAN": {"distance_along_it_angstrom": [0.0, 0.43, 0.83, 1.41, 1.92, 2.43, 3.02], "uncorrected_energy_eV": [0.0, 0.05, 0.15, -0.56, -1.19, -1.56, -1.7], "lengths_angstrom": {"Ga23–H322": [2.75, 2.46, 2.19, 1.77, 1.62, 1.65, 1.71], "Ga27–H321": [2.54, 2.51, 2.46, 2.44, 2.37, 2.5, 2.76], "Ga27–H322": [2.17, 2.16, 2.08, 2.04, 2.0, 1.8, 1.7], "Ga31–H321": [2.54, 2.47, 2.4, 2.33, 2.08, 1.76, 1.69], "Al307–H321": [1.85, 1.75, 1.66, 1.62, 1.67, 1.74, 1.75], "H321–H322": [0.79, 0.82, 0.97, 1.53, 1.8, 1.85, 1.86]}}}, "hydrogen's_vibrations_in_r²SCAN": {"moving_atoms_with_all_others_held": ["H321", "H322"], "harmonic_modes_per_cm": {"start": [485, 704, 913, 1018, 1177, 3457], "top": ["680i", 701, 913, 1052, 1426, 1729], "end": [594, 724, 819, 1313, 1592, 1637]}, "zero_point_energy_to_add_eV": {"barrier": {"H": -0.12, "D": -0.085}, "reverse_barrier": {"H": -0.053, "D": -0.038}, "reaction_energy": {"H": -0.067, "D": -0.047}}}, "rates": {"about": "Estimates as (kT/h) exp(−barrier/kT), with any zero-point term above, and with no entropy or tunnelling. They are for atoms that already lie as at that end, so the supply of a reactant isn't in them. A barrier under 0.15 eV has none, nor has a path with no top between its ends, or an end that is held or that lies over a dip. The isotope ratio is from the harmonic partition functions of the modes above. An error of 0.1 eV is a factor of 18 at 125 °C, and of 6 at 400 °C.", "reverse at 125 °C": {"log10_per_second": {"HSE06": -9.7, "HISS": -12.7, "r²SCAN": -9.8}, "spread_in_decades": 3.0, "rate_over_that_with_D_for_every_moving_H": 1.8}, "reverse at 400 °C": {"log10_per_second": {"HSE06": -0.2, "HISS": -2.0, "r²SCAN": -0.3}, "spread_in_decades": 1.8, "rate_over_that_with_D_for_every_moving_H": 1.5}}, "electrons_in_HSE06": {"gap of GaN, eV": 3.21, "start": {"iao_charges": {"H321": 0.01, "H322": 0.04, "Al307": 1.09, "Ga31": 0.71, "Ga27": 0.7, "Ga23": 0.55}, "localised orbitals over the valence edge of GaN": [{"eV": 0.35, "spin": "both", "filling": 1.0, "largest_shares": {"Ga23": 0.17, "H322": 0.11, "Ga27": 0.08, "Ga31": 0.08}}, {"eV": 3.54, "spin": "both", "filling": 0.0, "largest_shares": {"Ga27": 0.15, "Ga31": 0.1, "H322": 0.09, "Ga23": 0.06}}]}, "top": {"iao_charges": {"H321": -0.16, "H322": 0.05, "Al307": 1.04, "Ga31": 0.81, "Ga27": 0.75, "Ga23": 0.56}, "localised orbitals over the valence edge of GaN": [{"eV": 0.68, "spin": "both", "filling": 1.0, "largest_shares": {"H321": 0.17, "H322": 0.15, "Ga23": 0.13, "Ga27": 0.05}}, {"eV": 3.48, "spin": "both", "filling": 0.0, "largest_shares": {"H322": 0.13, "Ga27": 0.13, "Ga31": 0.11, "N6": 0.05}}]}, "end": {"iao_charges": {"H321": -0.22, "H322": -0.18, "Al307": 1.05, "Ga31": 0.79, "Ga27": 0.8, "Ga23": 0.81}, "localised orbitals over the valence edge of GaN": [{"eV": 3.88, "spin": "both", "filling": 0.0, "largest_shares": {"H322": 0.06, "Ga23": 0.06, "Ga27": 0.05, "H321": 0.05}}]}}, "ends_in_HSE06": {"start": [{"atom": "H321", "bonds_angstrom": {"H322": 0.783, "Al307": 1.884}, "bond_angles_degrees": [81.9]}, {"atom": "H322", "bonds_angstrom": {"H321": 0.783}}, {"atom": "Al307", "bonds_angstrom": {"N295": 1.84, "N299": 1.849, "N303": 1.85, "H321": 1.884}, "bond_angles_degrees": [75.1, 75.5, 117.1, 117.4, 122.7, 139.3]}, {"atom": "Ga31", "bonds_angstrom": {"N47": 1.906, "N6": 1.917, "N12": 1.943}, "bond_angles_degrees": [109.2, 112.1, 115.2]}, {"atom": "Ga27", "bonds_angstrom": {"N43": 1.908, "N7": 1.919, "N16": 1.947}, "bond_angles_degrees": [108.8, 111.6, 115.1]}, {"atom": "Ga23", "bonds_angstrom": {"N39": 1.963, "N11": 1.978, "N14": 1.979}, "bond_angles_degrees": [105.0, 107.1, 107.3]}], "end": [{"atom": "H321", "bonds_angstrom": {"Ga31": 1.695, "Al307": 1.755}, "bond_angles_degrees": [149.3]}, {"atom": "H322", "bonds_angstrom": {"Ga27": 1.703, "Ga23": 1.713}, "bond_angles_degrees": [158.2]}, {"atom": "Al307", "bonds_angstrom": {"H321": 1.755, "N303": 1.852, "N295": 1.866, "N299": 1.868}, "bond_angles_degrees": [86.0, 110.7, 110.8, 112.0, 117.4, 117.5]}, {"atom": "Ga31", "bonds_angstrom": {"H321": 1.695, "N12": 1.904, "N6": 1.907, "N47": 1.944}, "bond_angles_degrees": [96.4, 97.2, 111.0, 111.2, 116.4, 123.8]}, {"atom": "Ga27", "bonds_angstrom": {"H322": 1.703, "N7": 1.905, "N43": 1.913, "N16": 1.928}, "bond_angles_degrees": [93.4, 94.3, 111.2, 112.7, 116.8, 127.1]}, {"atom": "Ga23", "bonds_angstrom": {"H322": 1.713, "N11": 1.903, "N39": 1.912, "N14": 1.929}, "bond_angles_degrees": [93.0, 94.4, 111.2, 112.8, 116.6, 127.5]}]}, "near_atoms_in_HSE06_angstrom": {"start": {"H322": [0.47, 0.26, -0.38], "H321": [1.01, 0.57, -0.85], "Ga27": [-0.25, 1.77, 1.02], "Al307": [-0.15, -0.1, -2.18], "Ga31": [1.44, -1.12, 1.02], "Ga23": [-1.67, -0.97, 0.93], "N16": [1.35, 2.6, 0.28], "N12": [2.95, -0.15, 0.28], "N299": [-0.22, 1.74, -2.38], "N303": [1.41, -1.07, -2.38], "N295": [-1.74, -1.01, -2.31], "N7": [-1.79, 2.63, 0.27], "N6": [1.39, -2.88, 0.27], "N14": [-1.76, -2.84, 0.28], "N11": [-3.33, -0.12, 0.28], "N47": [1.4, -1.05, 2.92], "N43": [-0.2, 1.72, 2.92], "Ga320": [1.39, 2.65, -1.7], "Ga316": [3.0, -0.14, -1.7], "Ga20": [2.97, 1.7, 0.92], "Ga51": [-0.2, -0.13, 3.54], "N39": [-1.78, -1.04, 2.89], "Ga310": [1.4, -2.9, -1.7], "Ga19": [-3.39, 1.71, 0.92], "N292": [2.98, 1.71, -2.35], "Ga283": [-0.2, 1.78, -4.34], "Ga287": [1.45, -1.08, -4.34], "Ga279": [-1.81, -1.06, -4.3], "Ga55": [-1.81, 2.65, 3.53], "Ga54": [1.4, -2.91, 3.54], "Ga59": [-3.38, -0.12, 3.51], "N259": [-0.19, -0.12, -4.87], "Ga32": [-4.95, -1.04, 0.9]}, "top, those over 0.1 Å from the start": {"H322": [0.0, 0.0, 0.0], "H321": [0.65, 0.29, -0.68], "Ga31": [1.53, -1.16, 1.04]}, "end, those over 0.1 Å from the start": {"H322": [-0.91, 0.3, 0.81], "H321": [0.4, -0.49, -0.24], "Ga27": [-0.29, 1.88, 1.02], "Al307": [-0.09, -0.18, -1.89], "Ga31": [1.54, -1.13, 0.85], "Ga23": [-1.96, -1.03, 1.01], "N299": [-0.18, 1.65, -2.26], "N11": [-3.44, -0.09, 0.27], "N47": [1.36, -1.02, 2.78], "Ga283": [-0.18, 1.71, -4.26]}}, "other_routes_in_r²SCAN": ["It came to the given one's energies again.", "Its top lies 0.00 eV over the given one's."], "run_times": ["r²SCAN relaxation in our DFT code (320 atoms): 90 s on 16 vCPUs (AMD EPYC).", "r²SCAN single point with a search for lower states in our DFT code, 4 runs (320 to 321 atoms): 120 to 232 s each on 32 vCPUs (AMD EPYC, Intel Xeon).", "sketches of the reaction's routes from a model of springs: 6 s on 2 vCPUs (AMD EPYC).", "searches for saddles and their ends with a learned potential, and not DFT (321 atoms): 21 s on one shared H100.", "r²SCAN single point in our DFT code, 4 runs (321 atoms): 65 to 132 s each on 16 vCPUs (AMD EPYC, Intel Xeon).", "r²SCAN relaxation of a reaction's end in our DFT code, 9 runs (321 atoms): 93 to 988 s each on 16 vCPUs (AMD EPYC, AMD EPYC 9755, Intel Xeon, Intel Xeon 6975P-C).", "r²SCAN elastic band in our DFT code, 3 runs (321 atoms): 770 to 953 s each on 32 vCPUs (AMD EPYC, Intel Xeon).", "HSE06 relaxation in our DFT code (320 atoms): 226 s on 32 vCPUs (AMD EPYC).", "HSE06 single point with a search for lower states in our DFT code (320 atoms): 52 s on one H200.", "HSE06 relaxation of a reaction's end in our DFT code (321 atoms): 306 s on 32 vCPUs (Intel Xeon).", "HSE06 relaxation of a reaction's end in our DFT code (321 atoms): 14 s on one H100.", "HSE06 elastic band in our DFT code (321 atoms): 149 s on one H100.", "HSE06 single point with a search for lower states in our DFT code, 3 runs (321 atoms): 52 to 55 s each on one H100.", "HISS single point with a search for lower states in our DFT code, 3 runs (321 atoms): 67 to 68 s each on one H100.", "HISS single point with a search for lower states in our DFT code (320 atoms): 78 s on one H200.", "r²SCAN displacements of hydrogen in our DFT code, 3 runs (321 atoms): 487 to 819 s each on 16 vCPUs (AMD EPYC)."]}